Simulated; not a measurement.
{"fragment": "SiCl2F2", "formula": "SiCl2F2", "face": "CsCl-type RuSi(110)", "about": "Part of a network of reactions for the thermal atomic layer deposition of RuSi on itself. The slab was cut from the crystal at rev-vdW-DF2's lattice (a = 2.931 Å), and is 6.3 Å thick, with its lowest 50% of atoms held and Ru and Si outermost. In rev-vdW-DF2 it had the lowest surface energy of 8 endings of 5 low-index faces that aren't polar, each in its smallest cell, at chemical potentials midway between those of the film's equilibria with its two neighbouring solids. In rev-vdW-DF2's tests of this slab with Cl, CO and an adatom, a finer k-mesh than the energies' moved an energy of adsorption by up to 0.03 eV (1.5%), a wider cell (where the site was the same) by 0.02 eV (1.1%), and more held layers by 0.04 eV (2.2%), where the percentages are of those energies' mean size. The film is taken to be this form of the crystal, though it may grow in another, or be amorphous.", "method": "Plane-wave PAW DFT. rev-vdW-DF2 made the structures and vibrations, from starts that learned potentials proposed, and r²SCAN+rVV10, optB88-vdW and RPBE are single points on those structures. optB88-vdW is close kin to rev-vdW-DF2, so their agreement shows little, and RPBE has no dispersion, so it binds large fragments too weakly. A star marks what is adsorbed. Each fragment is alone in its cell on a clean face, where a film that grows is crowded and rough. Energies are electronic, with no zero-point energy unless they say so. The slab is Ru32Si32, with its lowest 32 atoms held, in a cell of 0.97 nm² by 25 Å, with a dipole correction. Its k-mesh is 2×2 shifted for structures and 3×3 for energies, which are extrapolated from a Gaussian smearing of 0.2 eV. Each energy had a search for lower electronic states. rev-vdW-DF2's also tested for a magnet, and the other methods have spin only where it found one. Free molecules and solids were relaxed in rev-vdW-DF2 too, in cells and meshes of their own, and each method has one cutoff for them and the slab. Atoms count as bonded within 1.22 times the sum of their covalent radii plus 0.1 Å, and hollows of different stacking aren't told apart. Wavenumbers are with the slab held still, so by the reduced mass the stretch of a bond to one of its atoms is too low, by up to about half where that atom is much the lighter.", "search": "The learned potential PET-MAD relaxed 112 starts, which were made by bringing the free molecule down onto the face, so a form that lies behind a barrier isn't among them. It then tried 96 changes to the lowest. Another learned potential relaxed 144 more starts. DFT relaxed 5 of the proposed structures.", "known_errors": ["Against 9 binding energies of H, O and small molecules on Ru, Rh and Ir, derived from measurements, the mean absolute error was 0.33 eV (29% of the mean size) in rev-vdW-DF2, 0.49 (43%) in r²SCAN+rVV10, 0.33 (29%) in optB88-vdW and 0.29 (25%) in RPBE. In rev-vdW-DF2, all of them were too strong. RPBE's error is mostly that of NH₃ and two alkanes, which it binds too weakly or not at all. In rev-vdW-DF2, 7 differences between them of over 0.2 eV (0.61 on average) were 25% off, and 100% had the right sign. So rev-vdW-DF2 missed our pass mark (0.2 eV and 25%, with differences under 50% off and 85% right in sign). Trends between faces are barely tested. No measured case had a halogen, a precursor or a large ligand, or was on Mo or a compound.", "A random 75 early fragments were searched again, about three times as hard and from another seed. In rev-vdW-DF2 that found a state over 0.1 eV lower (3% of a mean formation energy) in 6 of them, by at most 0.8 eV. The larger ones among them had had about 50 to 65 starts on PET-MAD, where later ones have 112."], "adsorption_energy_eV": {"reaction": "SiCl2F2(g) → SiCl2F2*", "rev-vdW-DF2": -0.33, "r²SCAN+rVV10": -0.42, "optB88-vdW": -0.42, "RPBE": 0.26, "range": "0.68 eV, 190% of their mean size (0.09 eV without RPBE)", "signs": "differ, but only by RPBE's"}, "formation_energy_eV": {"reaction": "2 HF(g) + SiH4(g) + 2 HCl(g) → SiCl2F2* + 4 H2(g)", "rev-vdW-DF2": -4.47, "r²SCAN+rVV10": -4.84, "optB88-vdW": -4.71, "RPBE": -3.43, "range": "1.41 eV, 32% of their mean size (0.37 eV without RPBE)", "signs": "agree"}, "desorption": {"about": "Whole, by detailed balance with an ideal gas, assuming that every collision sticks with no barrier, on 15 sites a nm². It may react sooner. The adsorbate's atoms vibrate harmonically on a rigid slab, with imaginary modes and those under 50 cm⁻¹ raised to that, which understates the entropy of what is loosely bound.", "°C": [200, 300, 400], "rev-vdW-DF2_zero_point_change_on_adsorbing_eV": 0.02, "free_energy_of_adsorption_at_10_Pa_eV": {"rev-vdW-DF2": [0.87, 1.1, 1.33], "r²SCAN+rVV10": [0.78, 1.01, 1.25], "optB88-vdW": [0.78, 1.01, 1.24]}, "log10_rate_constant_per_s": {"rev-vdW-DF2": [13.1, 13.5, 13.7], "r²SCAN+rVV10": [12.1, 12.7, 13.1], "optB88-vdW": [12.1, 12.7, 13.1], "range": [1.0, 0.8, 0.6]}, "unbound_at_this_structure_or_too_weakly_bound_for_a_rate_in": ["RPBE"]}, "in_rev-vdW-DF2": {"bonded": "no bond to the slab", "bonds_to_the_slab_Å": "none, and the nearest contact is 3.44 Å", "own_bonds_Å": {"F1–Si2": 1.58, "Si2–F3": 1.58, "Si2–Cl4": 2.02, "Si2–Cl5": 2.02}, "bader_charge_e": -0.04, "bader_charges_e": {"F1": -0.83, "Si2": 3.11, "F3": -0.85, "Cl4": -0.74, "Cl5": -0.74}, "work_function_eV": {"clean": 5.14, "with_it": 5.02}, "largest_move_of_a_slab_atom_Å": 0.02, "wavenumbers_cm-1": "16 16 21 31 33 34 162 193 253 291 303 485 607 869 947", "poses_and_their_eV_above_it_on_the_structures_mesh": [["no bond to the slab", 0.0], ["no bond to the slab", 0.06]], "structure_Å": "F1 0.00 0.00 5.55; Si2 0.01 -0.01 3.96; F3 -1.21 0.87 3.47; Cl4 -0.22 -1.91 3.30; Cl5 1.74 0.81 3.30"}, "run_times": ["a search for a fragment's poses with the learned potential PET-MAD (69 atoms): 282 s on 16 vCPUs (AMD EPYC).", "relaxations with a learned potential, and not DFT (69 atoms): 17 s on one shared H100.", "rev-vdW-DF2 relaxation of a slab, 6 runs (64 to 69 atoms): 22 to 293 s each on 16 vCPUs (AMD EPYC, Intel Xeon).", "rev-vdW-DF2 single point on a slab, with a search for lower electronic states, 3 runs (64 to 69 atoms): 13 to 199 s each on 16 vCPUs (AMD EPYC).", "r²SCAN+rVV10 single point on a slab, with a search for lower electronic states, 2 runs (64 to 69 atoms): 79 to 102 s each on 16 vCPUs (AMD EPYC).", "optB88-vdW single point on a slab, with a search for lower electronic states, 2 runs (64 to 69 atoms): 22 to 41 s each on 16 vCPUs (AMD EPYC, Intel Xeon).", "RPBE single point on a slab, with a search for lower electronic states, 2 runs (64 to 69 atoms): 19 to 29 s each on 16 vCPUs (AMD EPYC).", "rev-vdW-DF2 force constants of an adsorbate by finite differences in the DFT code (69 atoms): 291 s on 16 vCPUs (AMD EPYC)."]}